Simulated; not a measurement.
{"formula": "AgFeV2O7", "space_group": "P-1", "property": "relaxed structure and formation energy", "method": {"name": "r²SCAN+U (U = 2.5 eV on Fe and 1 eV on V)", "program": "dft", "known_error": "On oxides and halides with a U in our tests, it missed measured formation enthalpies by 0.03 eV per atom and volumes by 1% on average. Its competing phases and elements may have used any of our builds. Put on one zero, their energies agreed within 0.13 meV per atom in nine of ten, but about one magnetic run in fifty ended in another state."}, "notes": ["A learned potential took the relaxation's first steps, and DFT finished it. No distortion of lower symmetry was looked for, except any that an order of spins or orbitals brings, so the crystal may be unstable against one.", "The hull is built from a list of measured and predicted phases of these elements, in the same method. Most of those were relaxed by a learned potential and then loosely by DFT, which in a few left the potential's cell as it was.", "The energies of the metals with a U, and of O₂, F₂ and Cl₂, each have a shift that is fitted to measured formation enthalpies.", "A label such as V1 counts that element's sites, in the structure's order.", "The formation energy is relative to fcc Ag, Fe's fitted energy, V's fitted energy and O₂'s fitted energy.", "Our list of phases has no other structure of this formula, so none was compared.", "Its gap is called direct or indirect in the zone of the magnetic cell, which is twice as large as the crystal's primitive cell and folds its bands.", "In our tests on oxides, the gap in r²SCAN with a U missed measured ones by 0.5 eV on average, and was about as often too wide as too narrow.", "r²SCAN+U can choose the wrong magnetic order, or give one to a crystal that really has none."], "values": {"formation_energy_eV_per_atom": -1.925, "energy_above_hull_meV_per_atom": 0, "band_gap_eV": 1.69, "gap_is_direct": true, "least_direct_gap_eV": 1.69, "density_g_per_cm3": 4.42, "volume_Å3_per_atom": 12.89, "magnetic_order": "antiferromagnetic", "kind_of_order_is_decided_in_this_method": true, "net_moment_μB_per_formula_unit": 0.0, "dimensions_of_bonding": 3, "is_polar": false, "nearest_neighbours_Å": {"V–O": 1.63, "Fe–O": 1.95, "Ag–O": 2.19}, "neighbours": {"Ag": "8 O (2 at 2.19 to 2.24 and 6 at 2.64 to 2.93 Å, the nearest two 170° apart) and 1 Ag at 3.06 Å [1 more O at 3.46 Å]", "Fe": "6 O at 1.95 to 2.09 Å [FeO₆ octahedron, angles 80 to 97°]", "V1 and V2": "4 O at 1.63 to 1.80 Å [VO₄ tetrahedron, uneven bonds]", "O1": "1 V at 1.73 Å, 1 Fe at 2.04 Å and 2 Ag at 2.24 and 2.78 Å", "O2": "1 V at 1.77 Å, 2 Fe at 2.06 and 2.09 Å and 1 Ag at 2.80 Å", "O3": "1 V at 1.63 Å and 1 Ag at 2.19 Å (V–O–Ag 150°)", "O4": "1 V at 1.66 Å and 1 Fe at 1.95 Å (V–O–Fe 162°)", "O5": "2 V at 1.78 and 1.80 Å (167° apart) and 2 Ag at 2.81 and 2.93 Å", "O6 and O7": "1 V at 1.69 Å, 1 Fe at 1.97 Å (V–O–Fe 147 to 151°) and 1 Ag at 2.64 to 2.93 Å"}, "shortest_distances_of_other_pairs_Å": {"Fe–Fe": 3.19, "Ag–V": 3.25, "Fe–V": 3.37, "Ag–Fe": 3.52, "V–V": 3.55}, "lowest_mixture_of_other_formulas": [{"formula": "Fe2V4O13", "space_group": "P2_1/c", "share_of_atoms": 0.576, "formation_energy_eV_per_atom": -2.169, "structure_is_from": "the Materials Project"}, {"formula": "Ag3FeV2O8", "space_group": "C2/c", "share_of_atoms": 0.424, "formation_energy_eV_per_atom": -1.585, "structure_is_from": "the Materials Project"}], "energy_above_that_mixture_meV_per_atom": -3}, "measured": ["Measured at an unlisted temperature: a = 5.603 Å, b = 7.485 Å, c = 7.644 Å, α = 65.07°, β = 89.48° and γ = 78.98° (Becht et al., Chemistry of Materials, 2009; COD 4000938). The relaxed volume is 0.3% smaller. In the measured cell, the relaxed fractional coordinates put every atom within 0.07 Å of its measured place.", "Measured: volume 12.93 Å³/atom (293 K, diffraction)."], "structure": {"cell": {"a": 5.617, "b": 7.456, "c": 7.65, "alpha": 64.89, "beta": 89.55, "gamma": 78.83}, "sites": [["Ag", "2i", 0.1682, 0.3363, 0.4601], ["Fe", "2i", 0.1756, 0.3182, 0.9756], ["V", "2i", 0.2975, 0.7817, 0.2467], ["V", "2i", 0.3053, 0.7767, 0.7127], ["O", "2i", 0.08, 0.6544, 0.2271], ["O", "2i", 0.1018, 0.635, 0.8605], ["O", "2i", 0.2087, 0.0156, 0.6609], ["O", "2i", 0.2238, 0.0241, 0.0899], ["O", "2i", 0.3215, 0.7516, 0.4894], ["O", "2i", 0.4114, 0.3013, 0.1749], ["O", "2i", 0.4287, 0.329, 0.794]], "relaxed_in": "r²SCAN+U (U = 2.5 eV on Fe and 1 eV on V)", "before_relaxation": {"source": "a measured one from the Crystallography Open Database", "space_group": "P-1", "cell": {"a": 5.603, "b": 7.485, "c": 7.644, "alpha": 65.07, "beta": 89.48, "gamma": 78.98}, "sites": [["Ag", "2i", 0.1769, 0.3353, 0.4654], ["Fe", "2i", 0.1729, 0.3209, 0.9759], ["V", "2i", 0.295, 0.7843, 0.2449], ["V", "2i", 0.3075, 0.7732, 0.7137], ["O", "2i", 0.073, 0.656, 0.224], ["O", "2i", 0.099, 0.631, 0.862], ["O", "2i", 0.212, 0.008, 0.665], ["O", "2i", 0.223, 0.028, 0.093], ["O", "2i", 0.326, 0.743, 0.49], ["O", "2i", 0.41, 0.303, 0.174], ["O", "2i", 0.436, 0.323, 0.8]]}}, "notes_on_the_results": {"notes": ["Through its 8 O, Ag shares edges with 1 Ag, 3 Fe and 4 V, and corners with 2 Ag and 2 V. Through its 6 O, Fe shares edges with 3 Ag and 1 Fe, and corners with 6 V. Through its 4 O, each V shares edges with 2 Ag, and corners with 1 Ag, 3 Fe and 1 V (V–O–V 167°).", "Occupations of the d shells' natural orbitals, out of 1 for each spin, with U = 2.5 eV on Fe and 1 eV on V: Fe, majority 0.99 × 3, 0.98 × 2 and minority 0.24, 0.23, 0.09 × 2, 0.08; V1, majority 0.35 × 2, 0.32, 0.30 × 2 and minority 0.37, 0.33, 0.31 × 2, 0.29; V2, majority 0.37, 0.35, 0.32, 0.30, 0.29 and minority 0.37, 0.34, 0.31, 0.29 × 2."]}, "run_times": {"relaxation_and_ground_state": ["The learned potential PET-OMat, first guess at the structure, which DFT may not use (22 atoms): 9 s on 4 vCPUs (Intel Xeon).", "r²SCAN+U single point, 26 runs (spin-polarised): from 8 s (22 atoms, 36 k-points, light settings) to 64 s (44 atoms, 70 k-points) on 16 vCPUs (AMD EPYC), summing to 7.1 min.", "r²SCAN+U single point (22 atoms, 36 k-points, light settings): 23 s on 4 vCPUs (AMD EPYC).", "r²SCAN+U relaxation (22 atoms, 36 k-points, spin-polarised, 8 steps): 24 s on 16 vCPUs (AMD EPYC).", "r²SCAN+U single point with band energies, 3 runs (44 atoms, 70 k-points, spin-polarised): from 67 s (bands at 30 k-points) to 97 s (bands at 77 k-points) on 16 vCPUs (AMD EPYC), summing to 4.1 min.", "Together these used 3.1 vCPU-hours."]}}